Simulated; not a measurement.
{"formula": "NdHO", "space_group": "P4/nmm", "property": "dielectric response", "method": {"name": "r²SCAN perturbation theory, at 0 K", "program": "our DFT code", "known_error": "In our tests against measurements, in r²SCAN, electronic permittivities of main-group and closed-shell compounds were typically 4% too high (65 crystals), and static ones under 20 were 4% off (85, mostly measured at room temperature); in oxides with 4f in the core, three electronic ones were within 7% and four static ones under 30 were 1 to 22% off, but no tested crystal was molecular or hydrogen-bonded."}, "notes": ["Any group that turns in the real crystal, and would add to the static permittivity, is held here in one orientation.", "The indices and the reflectance, at normal incidence, hold well below the gap and above the vibrations, and the polarisability is by Clausius and Mossotti's relation. A single permittivity is a mean over directions, and the single index and the reflectance follow from the mean electronic permittivity. The principal indices are listed lowest first, and the birefringence is their spread.", "Tensors have x along a and y in the plane of a and b, and a Born tensor is that of the atom at its site's listed position, with a row for each direction of the field. An element's sites are numbered in the structure's order.", "The listed frequencies are harmonic, at Γ and transverse, with each degenerate set given once. Stability away from Γ wasn't calculated.", "The remaining notes are on the crystal's structure and ground state.", "A real form can lie above another if it is made at high pressure or temperature. DFT can also misrank two forms, as r²SCAN puts rutile above anatase, and hcp Co above bcc.", "Nd is calculated as trivalent, with its 4f electrons held in the core, so their moment and levels are left out. Its PAW file is pslibrary's, regenerated with an added f projector that was set by agreement with VASP.", "The gap in r²SCAN is usually too narrow, but the 4f levels that are left out, above all Pr's and Tb's, can really lie inside a wide gap, and make the real one narrower still."], "caution": "The crystal's structure or ground state is in some doubt; see the notes after the results.", "values": {"static_permittivity": 15.6, "electronic_permittivity": 4.59, "ionic_permittivity": 11.0, "refractive_index": 2.14, "principal_refractive_indices": [2.118, 2.155, 2.155], "birefringence": 0.036, "reflectance_below_the_gap": 0.132, "electronic_polarisability_Å3_per_formula_unit": 5.65, "static_permittivity_tensor": [[16.3, 0, 0], [0, 16.3, 0], [0, 0, 14.2]], "electronic_permittivity_tensor": [[4.64, 0, 0], [0, 4.64, 0], [0, 0, 4.49]], "born_charges_e": [{"site": "Nd1", "mean": 3.93, "tensor": [[3.83, 0, 0], [0, 3.83, 0], [0, 0, 4.11]]}, {"site": "Nd2", "mean": 3.71, "tensor": [[3.95, 0, 0], [0, 3.95, 0], [0, 0, 3.23]]}, {"site": "Nd3", "mean": 3.89, "tensor": [[3.94, 0.02, -0.29], [0.02, 3.94, -0.29], [-0.47, -0.47, 3.78]]}, {"site": "O", "mean": -2.79, "tensor": [[-2.73, 0, 0], [0, -2.93, 0.2], [0, 0.16, -2.71]]}, {"site": "H", "mean": -1.06, "tensor": [[-1.18, 0, 0], [0, -1.0, -0.1], [0, -0.01, -1.02]]}], "infrared_active_frequencies_cm-1": [107, 118, 128, 129, 165, 216, 217, 279, 319, 329, 385, 477, 769, 876, 916, 990, 1061], "permittivity_that_each_adds": [0.04, 0.04, 0.15, 0.01, 0.0, 0.0, 0.03, 2.63, 3.45, 2.74, 0.36, 0.0, 1.19, 0.04, 0.22, 0.0, 0.1], "other_optical_frequencies_cm-1": [88, 89, 98, 124, 131, 139, 167, 171, 238, 274, 306, 323, 343, 344, 345, 359, 369, 391, 456, 470, 478, 718, 733, 830, 830, 861, 941, 953, 985, 998, 1013, 1048, 1080, 1089], "highest_polar_longitudinal_frequency_cm-1": 1126}, "structure": {"origin_choice": 2, "cell": {"a": 7.894, "c": 5.575}, "sites": [["Nd", "2a", 0.75, 0.25, 0], ["Nd", "2c", 0.25, 0.25, 0.0538], ["Nd", "4e", 0, 0, 0.5], ["O", "8i", 0.25, 0.5147, 0.2561], ["H", "8i", 0.25, 0.0206, 0.7529]], "relaxed_in": "r²SCAN", "starting_structure": "a calculated one from the Materials Project"}, "ground_state": {"method": "r²SCAN", "program": "our DFT code", "energy_above_hull_meV_per_atom": 25, "magnetic_order_without_4f_moments": "none"}, "notes_on_the_results": {"notes": ["Of the 11.0 that the ions add to the mean permittivity, 3.45 comes from the vibration at 319 cm⁻¹ (kinetic energy 91% O), 2.74 from that at 329 cm⁻¹ (86% O and 12% Nd) and 2.63 from that at 279 cm⁻¹ (91% O). The lowest vibration that adds 0.1 or more is at 128 cm⁻¹ (98% Nd), and adds 0.15. The polar vibrations' mean frequency, weighted by what each adds and taken over inverse squares, is 318 cm⁻¹. That leaves out those under 128 cm⁻¹, which together add only 0.08.", "The lowest optical vibration's kinetic energy is 95% Nd, and the highest one's 98% H.", "The structure's symmetry forbids piezoelectricity.", "The remaining notes are on the crystal's structure and ground state.", "The crystal lies 25 meV per atom above another structure of this formula, one from our own calculations in space group P-62m."]}, "run_times": {"this_property": ["Our DFT code, r²SCAN DFPT Γ-point phonons, permittivity and Born charges with their ground state (24 atoms, 48 k-points): 6.1 min on 16 vCPUs (AMD EPYC)."]}}